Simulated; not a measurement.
{"formula": "Li2BaSiSe4", "space_group": "I-42m", "property": "phonon spectrum", "method": {"name": "harmonic phonons by finite displacements in r²SCAN+rVV10", "program": "The DFT code for the forces and phonopy 4.13 for the interpolation, with our own scripts for the force constants and sums", "known_error": "In our tests of r²SCAN on insulators without moments, the highest optical frequency at Γ, without any longitudinal shift, was typically 1.3% from the measured one (91 crystals) and the entropy at 298 K 1.2% (62), with nine in ten within about 6 and 4%, but one soft polar mode was 30% too low."}, "notes": ["The force constants are from frozen waves at 4 distinct wavevectors, on a superlattice that is at least 12 Å across.", "The LO–TO splitting is from Born charges and ε∞ found by perturbation theory with r²SCAN.", "The optical frequencies at Γ are without the shift of the longitudinal modes.", "The sums over the modes are given whether or not the crystal survives to each temperature, and leave out anharmonicity and thermal expansion.", "An instability between the calculated wavevectors could be missed, as could a weak one to a uniform strain.", "The Debye temperature is that of a Debye spectrum with the same mean frequency, and can lie far from the usual one, which rests on the sound waves.", "The dispersion's lines are in the reciprocal axes of the conventional cell, and run from Γ up to the wave that doubles the primitive cell. A point with * is interpolated, which is least sure for the lowest branches, and can make a real mode imaginary. At ζ = 0 the longitudinal modes have their shift for that direction.", "Wavevectors q are in the reciprocal axes of the conventional cell.", "The remaining notes are on the crystal's structure and ground state.", "The gap in r²SCAN+rVV10 is typically 20 to 30% too narrow, by our tests."], "structure": {"cell": {"a": 6.92, "c": 8.296}, "sites": [["Li", "4d", 0, 0.5, 0.25], ["Ba", "2a", 0, 0, 0], ["Si", "2b", 0, 0, 0.5], ["Se", "8i", 0.1905, 0.1905, 0.3426]], "relaxed_in": "r²SCAN+rVV10", "starting_structure": "a calculated one, made by putting other elements into a structure from the Materials Project or the Crystallography Open Database and relaxing it with the learned potential PET-OMat"}, "values": {"has_imaginary_modes": false, "highest_frequency_cm-1": 446, "optical_frequencies_at_gamma_cm-1": [66, 66, 99, 103, 123, 123, 127, 133, 146, 146, 163, 200, 222, 225, 305, 305, 312, 312, 414, 416, 416], "highest_longitudinal_frequency_at_gamma_cm-1": 441, "frequencies_at_zone_boundary_cm-1": {"q = (1/2, 1/2, 0)": [41, 57, 62, 65, 79, 96, 96, 100, 111, 124, 133, 143, 160, 163, 195, 223, 234, 306, 309, 311, 341, 424, 425, 436], "q = (1/2, 0, 1/2)": [58, 58, 62, 68, 82, 94, 96, 108, 110, 117, 136, 137, 149, 168, 213, 213, 227, 308, 309, 313, 332, 421, 426, 441], "q = (0, 0, 1)": [67, 67, 72, 75, 81, 81, 101, 112, 112, 129, 129, 130, 135, 160, 192, 220, 249, 305, 305, 317, 317, 437, 446, 446]}, "dispersion_cm-1": {"(ζ, 0, 0)": {"ζ = 0": [0, 0, 0, 66, 68, 99, 103, 123, 127, 133, 135, 146, 146, 163, 200, 222, 225, 305, 305, 312, 345, 414, 416, 441], "ζ = 1/4*": [27, 31, 48, 69, 69, 95, 99, 118, 121, 123, 137, 145, 147, 164, 198, 224, 226, 306, 307, 312, 342, 417, 420, 441], "ζ = 1/2*": [50, 57, 69, 75, 80, 81, 95, 106, 116, 117, 136, 139, 148, 164, 194, 223, 234, 310, 310, 311, 331, 425, 430, 441], "ζ = 3/4*": [65, 67, 70, 71, 79, 84, 95, 108, 114, 129, 130, 135, 138, 161, 192, 221, 243, 307, 313, 315, 316, 433, 441, 444], "ζ = 1": [67, 67, 72, 75, 81, 81, 101, 112, 112, 129, 129, 130, 135, 160, 192, 220, 249, 305, 305, 317, 317, 437, 446, 446]}, "(ζ, ζ, 0)": {"ζ = 0": [0, 0, 0, 66, 68, 99, 103, 123, 127, 133, 135, 146, 146, 163, 200, 222, 225, 305, 305, 312, 345, 414, 416, 441], "ζ = 1/8*": [19, 21, 36, 64, 72, 99, 99, 122, 123, 127, 135, 144, 149, 165, 199, 223, 225, 305, 306, 312, 344, 417, 417, 440], "ζ = 1/4*": [35, 39, 59, 68, 81, 88, 96, 111, 115, 124, 135, 142, 154, 166, 197, 225, 228, 306, 308, 312, 343, 420, 422, 436], "ζ = 3/8*": [42, 52, 58, 74, 83, 90, 94, 104, 107, 124, 134, 142, 158, 165, 195, 224, 232, 306, 309, 312, 341, 423, 426, 435], "ζ = 1/2": [41, 57, 62, 65, 79, 96, 96, 100, 111, 124, 133, 143, 160, 163, 195, 223, 234, 306, 309, 311, 341, 424, 425, 436]}, "(0, 0, ζ)": {"ζ = 0": [0, 0, 0, 66, 66, 103, 107, 123, 123, 127, 133, 146, 146, 180, 218, 222, 225, 305, 305, 312, 312, 416, 416, 436], "ζ = 1/4*": [22, 22, 33, 69, 69, 99, 100, 122, 122, 130, 133, 143, 143, 178, 217, 217, 231, 304, 304, 314, 314, 420, 420, 434], "ζ = 1/2*": [42, 42, 64, 76, 76, 87, 90, 117, 117, 132, 134, 138, 138, 171, 207, 218, 240, 304, 304, 316, 316, 431, 431, 432], "ζ = 3/4*": [59, 59, 76, 78, 81, 81, 91, 112, 112, 131, 133, 133, 135, 164, 197, 219, 247, 304, 304, 317, 317, 434, 442, 442], "ζ = 1": [67, 67, 72, 75, 81, 81, 101, 112, 112, 129, 129, 130, 135, 160, 192, 220, 249, 305, 305, 317, 317, 437, 446, 446]}}, "density_of_states": {"bin_width_cm-1": 25, "percent_of_modes": [0, 3, 14, 12, 11, 12, 6, 2, 7, 4, 0, 0, 13, 3, 0, 0, 4, 8]}, "mean_frequency_cm-1": 193, "mean_frequency_by_element_cm-1": {"Li": 274, "Ba": 88, "Si": 373, "Se": 134}, "debye_temperature_of_the_mean_frequency_K": 371, "widest_gap_cm-1": 69, "branch_groups": [{"branches": 14, "range_cm-1": [0, 180], "kinetic_energy_percent": {"Se": 73, "Ba": 21}}, {"branches": 3, "range_cm-1": [192, 249], "kinetic_energy_percent": {"Li": 62, "Se": 38}}, {"branches": 4, "range_cm-1": [304, 345], "kinetic_energy_percent": {"Li": 92}}, {"branches": 3, "range_cm-1": [414, 446], "kinetic_energy_percent": {"Si": 81, "Se": 15}}], "zero_point_energy_meV_per_atom": 35.9, "vibrational_free_energy_meV_per_atom": {"50 K": 35, "100 K": 31, "200 K": 11, "298 K": -18, "600 K": -151, "1000 K": -386}, "vibrational_entropy_J_per_K_mol_atoms": {"50 K": 4.4, "100 K": 12.2, "200 K": 24.6, "298 K": 33.3, "600 K": 49.8, "1000 K": 62.4}, "isochoric_heat_capacity_J_per_K_mol_atoms": {"50 K": 7.9, "100 K": 14.7, "200 K": 20.6, "298 K": 22.7, "600 K": 24.3, "1000 K": 24.7}, "isochoric_specific_heat_at_298_K_J_per_g_K": 0.367, "mean_on_site_force_constant_N_per_m": {"Li": 33, "Ba": 73, "Si": 255, "Se": 113}, "rms_displacement_along_one_axis_at_298_K_Å": {"Li": 0.158, "Ba": 0.105, "Si": 0.096, "Se": 0.11}, "rms_displacement_along_one_axis_at_0_K_Å": {"Li": 0.1, "Ba": 0.04, "Si": 0.048, "Se": 0.046}, "rms_displacement_by_axis_at_298_K_Å": {"Li": {"c": 0.187, "perpendicular to c": 0.142}, "Ba": {"c": 0.101, "perpendicular to c": 0.107}, "Si": {"c": 0.1, "perpendicular to c": 0.093}, "Se": {"c": 0.115, "perpendicular to c": 0.107}}}, "ground_state": {"method": "r²SCAN+rVV10", "program": "dft", "energy_above_hull_meV_per_atom": 0, "magnetic_order": "none"}, "notes_on_the_results": {"notes": ["The zone's boundary is listed only where a wave doubles the cell. The softest mode there has 57% of its kinetic energy on Ba and 40% on Se. Ba moves furthest."]}, "run_times": {"this_property": ["r²SCAN+rVV10 single point, 11 runs (8 atoms, 128 k-points): 18 to 35 s each on 4 vCPUs (Intel Xeon), summing to 5.5 min.", "r²SCAN+rVV10 single point, 24 runs (16 atoms, 64 k-points): 14 to 32 s each on 16 vCPUs, summing to 8.1 min.", "r²SCAN DFPT permittivity and Born charges with their ground state (8 atoms, 72 k-points, further k-points of its own for the field's response): 41 s on 4 vCPUs (Intel Xeon).", "phonopy, phonon spectrum and thermal properties from given force constants (8 atoms): 2 s on 4 vCPUs (Intel Xeon).", "phonopy, phonon density of states from given force constants (8 atoms): 2 s on 4 vCPUs (Intel Xeon).", "phonopy, phonon dispersion from given force constants (8 atoms): 1 s on 4 vCPUs (Intel Xeon).", "Together these used 2.6 vCPU-hours."]}}